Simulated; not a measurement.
{"material": "amorphous Y₀.₉Ti₀.₁O₀.₉₄N₀.₄ on monolayer WSe₂", "family": "amorphous insulators on monolayer channels", "design": {"channel": "WSe2", "host": "Y", "guest": "Ti", "share": 0.1, "nitrogen": 0.3}, "what": "one cell of amorphous Y₀.₉Ti₀.₁O₀.₉₄N₀.₄", "formula": "Ti4Y39N17O41", "method": "Quenched from the melt with the learned potential PET-MAD, which also gave the vibrations, and relaxed with its cell in r²SCAN (our DFT code). The gap with vibrations is from one snapshot, so its difference from the gap at rest is noisy. A gap is at Γ. It passes over one filled level for every 20 anions, and up to as many empty ones that are spread over fewer than ten atoms. The optical permittivity is from r²SCAN in VASP.", "check_against_measurements": {"summary": "This method failed its check, against 20 barriers for holes by photoemission on MoS₂ and WS₂ of one or more layers. A change of insulator was 1.31 eV off (root mean square), where 0.5 was allowed and predicting no change gives 1.28. The values were 1.0 eV off, and the worst, one each of TiO₂ and ZnO, 2.5 eV. Three changes of channel on silica were 0.95 eV off, against 0.57. Six conduction edges by internal photoemission were from 0.4 eV too low to 1.4 eV too high. These figures are from before hydrogen was tethered to the anions in the melt. The channel's gap, which the barrier for electrons subtracts, is unchecked, as are the density, the permittivity and the bonds.", "properties": {}}, "caveats": ["By our own rule, a cell is partly crystallised if its cations' strongest Bragg peak is over half a perfect crystal's. Glassy ones have 0.15 to 0.4 of it, and some lie between.", "The hybrid's gaps of these glasses can miss those of real films by about 2 eV either way. Silica's is 9.9 eV against a measured 8.9 (Afanas'ev and Stesmans, 2000)."], "quench_ps": 13.8, "partly_crystallised": false, "density_g_cm3": 4.84, "optical_permittivity_zz": 4.575, "gap_ev": {"r2scan": 2.778, "hse06": 3.519, "dielectric_dependent_pbe0": 4.009, "dielectric_dependent_pbe0_with_vibrations": 3.896}, "cations": {"Ti": {"anions_around": 4.0, "median_bond_angstrom": 1.894}, "Y": {"anions_around": 5.846, "median_bond_angstrom": 2.309}}, "largest_force_left_ev_angstrom": 0.048, "structure_from_learned_potential": {"lattice_angstrom": [[11.639, 0.0, 0.0], [0.0, 11.639, 0.0], [0.0, 0.0, 11.639]], "sites_fractional": [["O", 0.7522, 0.9432, 0.5921], ["Y", 0.6007, 0.7011, 0.3203], ["Y", 0.3554, 0.333, 0.8221], ["O", 0.4532, 0.8149, 0.3787], ["Y", 0.5432, 0.5145, 0.5721], ["N", 0.2938, 0.1491, 0.2173], ["O", 0.5948, 0.5357, 0.3939], ["Y", 0.1917, 0.2772, 0.3335], ["O", 0.6866, 0.1424, 0.8383], ["O", 0.2414, 0.6714, 0.0333], ["Y", 0.2654, 0.0628, 0.8858], ["N", 0.3539, 0.5271, 0.4766], ["O", 0.949, 0.7026, 0.9742], ["O", 0.8396, 0.3678, 0.3939], ["Y", 0.0665, 0.6099, 0.6199], ["Y", 0.4021, 0.7685, 0.094], ["O", 0.7053, 0.0957, 0.0681], ["O", 0.4625, 0.3526, 0.6572], ["Y", 0.1037, 0.7988, 0.0477], ["O", 0.9068, 0.6172, 0.5212], ["N", 0.1938, 0.2315, 0.8431], ["Y", 0.6703, 0.181, 0.4377], ["N", 0.4874, 0.624, 0.1834], ["Y", 0.3659, 0.7173, 0.5229], ["N", 0.0891, 0.445, 0.5175], ["O", 0.255, 0.8648, 0.1889], ["O", 0.5523, 0.0432, 0.3598], ["O", 0.2887, 0.4006, 0.215], ["O", 0.875, 0.9553, 0.8747], ["O", 0.055, 0.3911, 0.2499], ["Y", 0.6976, 0.4249, 0.2822], ["Y", 0.3007, 0.6053, 0.8475], ["Y", 0.8767, 0.7827, 0.2564], ["N", 0.5295, 0.3145, 0.4167], ["O", 0.7634, 0.2108, 0.597], ["O", 0.9703, 0.841, 0.4316], ["O", 0.4301, 0.6363, 0.6901], ["Y", 0.7893, 0.7571, 0.5673], ["O", 0.7799, 0.8614, 0.11], ["Y", 0.539, 0.5303, 0.015], ["Y", 0.9393, 0.0257, 0.4023], ["O", 0.7234, 0.7069, 0.7496], ["N", 0.2684, 0.2714, 0.5193], ["N", 0.6167, 0.3984, 0.8759], ["Y", 0.7808, 0.7916, 0.9251], ["Ti", 0.0175, 0.5941, 0.8733], ["N", 0.0445, 0.478, 0.983], ["Y", 0.0289, 0.2915, 0.9164], ["Y", 0.6282, 0.2721, 0.7218], ["Y", 0.3822, 0.2753, 0.1052], ["O", 0.0542, 0.1502, 0.3185], ["Y", 0.9707, 0.5172, 0.366], ["Y", 0.7453, 0.5263, 0.8076], ["O", 0.6092, 0.7193, 0.5349], ["Y", 0.6804, 0.2809, 0.015], ["O", 0.7912, 0.5985, 0.2595], ["O", 0.1462, 0.9704, 0.9893], ["Y", 0.4326, 0.4735, 0.309], ["Y", 0.882, 0.3673, 0.6009], ["O", 0.7273, 0.6057, 0.9827], ["N", 0.9536, 0.2491, 0.7428], ["N", 0.0066, 0.9128, 0.1955], ["N", 0.2454, 0.0355, 0.6874], ["Y", 0.5652, 0.0324, 0.9478], ["Y", 0.8426, 0.0767, 0.7198], ["O", 0.7081, 0.4391, 0.6433], ["O", 0.4237, 0.1814, 0.9445], ["Ti", 0.2476, 0.4319, 0.5582], ["O", 0.5482, 0.365, 0.1441], ["Y", 0.585, 0.9192, 0.4968], ["Y", 0.8749, 0.5466, 0.0902], ["Y", 0.3768, 0.9855, 0.2909], ["Ti", 0.4019, 0.0144, 0.6717], ["Y", 0.6682, 0.9874, 0.2204], ["Y", 0.1631, 0.5187, 0.1303], ["N", 0.0442, 0.649, 0.2276], ["O", 0.3583, 0.4497, 0.9637], ["N", 0.1274, 0.6754, 0.7979], ["Y", 0.9162, 0.256, 0.2305], ["Y", 0.1356, 0.8001, 0.328], ["O", 0.4592, 0.6872, 0.9241], ["N", 0.5032, 0.1176, 0.5917], ["Y", 0.126, 0.1965, 0.6607], ["N", 0.8028, 0.3741, 0.1223], ["N", 0.7961, 0.1131, 0.3095], ["O", 0.1793, 0.7365, 0.5237], ["O", 0.4293, 0.9747, 0.8221], ["Ti", 0.4329, 0.2546, 0.529], ["Y", 0.5361, 0.7749, 0.7672], ["O", 0.4415, 0.8709, 0.6174], ["O", 0.9321, 0.5259, 0.7525], ["O", 0.0056, 0.0531, 0.5864], ["Y", 0.139, 0.9202, 0.5773], ["O", 0.721, 0.8469, 0.3558], ["O", 0.495, 0.9434, 0.1285], ["Y", 0.1337, 0.0542, 0.1634], ["Y", 0.884, 0.0163, 0.0473], ["O", 0.2181, 0.953, 0.4159], ["O", 0.2484, 0.4627, 0.7176], ["O", 0.6211, 0.8697, 0.8996], ["O", 0.9952, 0.1697, 0.0694]]}, "structure_after_r2scan": {"lattice_angstrom": [[11.545, -0.183, 0.311], [-0.183, 11.804, 0.268], [0.311, 0.268, 11.479]], "sites_fractional": [["O", 0.7517, 0.9592, 0.561], ["Y", 0.6, 0.6981, 0.3182], ["Y", 0.3496, 0.3318, 0.8264], ["O", 0.4555, 0.8117, 0.376], ["Y", 0.5428, 0.5166, 0.5758], ["N", 0.2872, 0.1457, 0.2184], ["O", 0.5962, 0.5328, 0.392], ["Y", 0.1854, 0.2725, 0.3382], ["O", 0.6841, 0.1374, 0.8295], ["O", 0.2506, 0.6772, 0.0265], ["Y", 0.2552, 0.0614, 0.8992], ["N", 0.3569, 0.5289, 0.4826], ["O", 0.9554, 0.7143, 0.9767], ["O", 0.8402, 0.3652, 0.3898], ["Y", 0.0489, 0.6254, 0.6041], ["Y", 0.4137, 0.7685, 0.0864], ["O", 0.7164, 0.098, 0.057], ["O", 0.4639, 0.3488, 0.6613], ["Y", 0.1143, 0.791, 0.0621], ["O", 0.8891, 0.6082, 0.5078], ["N", 0.1891, 0.2255, 0.8485], ["Y", 0.6657, 0.1684, 0.4457], ["N", 0.4867, 0.6234, 0.1832], ["Y", 0.3675, 0.7144, 0.5299], ["N", 0.082, 0.4585, 0.5171], ["O", 0.256, 0.8625, 0.1837], ["O", 0.5507, 0.0369, 0.3542], ["O", 0.2925, 0.396, 0.2212], ["O", 0.8753, 0.9562, 0.8491], ["O", 0.0584, 0.3917, 0.2445], ["Y", 0.6962, 0.418, 0.2866], ["Y", 0.2984, 0.5997, 0.846], ["Y", 0.8758, 0.7752, 0.2309], ["N", 0.5321, 0.3093, 0.416], ["O", 0.7614, 0.2188, 0.5945], ["O", 0.9774, 0.8318, 0.5073], ["O", 0.4356, 0.6309, 0.6961], ["Y", 0.7957, 0.761, 0.5543], ["O", 0.7996, 0.8745, 0.0933], ["Y", 0.5392, 0.5263, 0.0158], ["Y", 0.9237, 0.0086, 0.4132], ["O", 0.7261, 0.7175, 0.7422], ["N", 0.2619, 0.2798, 0.5228], ["N", 0.6177, 0.3986, 0.8805], ["Y", 0.7843, 0.7949, 0.9161], ["Ti", 0.025, 0.6129, 0.8682], ["N", 0.0624, 0.4925, 0.9718], ["Y", 0.0301, 0.3055, 0.9124], ["Y", 0.6265, 0.2761, 0.7266], ["Y", 0.3823, 0.276, 0.106], ["O", 0.0437, 0.149, 0.3281], ["Y", 0.9697, 0.5165, 0.3557], ["Y", 0.7437, 0.5348, 0.7994], ["O", 0.6045, 0.718, 0.5303], ["Y", 0.6819, 0.2816, 0.0196], ["O", 0.7956, 0.5917, 0.2486], ["O", 0.1088, 0.9735, 0.0022], ["Y", 0.4316, 0.4698, 0.3142], ["Y", 0.8815, 0.3698, 0.5924], ["O", 0.7314, 0.6066, 0.9774], ["N", 0.9514, 0.2539, 0.7442], ["N", 0.0046, 0.9096, 0.2526], ["N", 0.2407, 0.032, 0.7002], ["Y", 0.5646, 0.0298, 0.9468], ["Y", 0.8386, 0.0832, 0.7065], ["O", 0.7094, 0.4431, 0.6425], ["O", 0.4217, 0.1808, 0.9445], ["Ti", 0.2376, 0.4365, 0.5622], ["O", 0.5487, 0.3636, 0.1472], ["Y", 0.5808, 0.9108, 0.4893], ["Y", 0.8778, 0.5425, 0.0801], ["Y", 0.377, 0.9828, 0.286], ["Ti", 0.397, 0.008, 0.6819], ["Y", 0.6813, 0.9918, 0.2152], ["Y", 0.1766, 0.5142, 0.1249], ["N", 0.0527, 0.655, 0.2203], ["O", 0.349, 0.4434, 0.9735], ["N", 0.1391, 0.6865, 0.7786], ["Y", 0.9142, 0.2524, 0.232], ["Y", 0.1356, 0.8006, 0.3398], ["O", 0.4646, 0.6758, 0.9217], ["N", 0.4966, 0.1185, 0.5956], ["Y", 0.1247, 0.1884, 0.6654], ["N", 0.8064, 0.3714, 0.1189], ["N", 0.7932, 0.1107, 0.3127], ["O", 0.1865, 0.7355, 0.5185], ["O", 0.4205, 0.9696, 0.8365], ["Ti", 0.429, 0.2555, 0.5349], ["Y", 0.539, 0.7739, 0.7676], ["O", 0.4373, 0.8683, 0.624], ["O", 0.9313, 0.5469, 0.7583], ["O", 0.0079, 0.0567, 0.5883], ["Y", 0.1332, 0.915, 0.5883], ["O", 0.7342, 0.8388, 0.3471], ["O", 0.5037, 0.941, 0.1278], ["Y", 0.1216, 0.0536, 0.1803], ["Y", 0.9012, 0.0249, 0.0124], ["O", 0.2216, 0.9502, 0.4184], ["O", 0.2475, 0.4561, 0.7227], ["O", 0.6181, 0.8651, 0.904], ["O", 0.9973, 0.1769, 0.0695]]}, "run_times": ["r²SCAN and HSE06 on the channel in our DFT code, 2 runs (3 to 12 atoms): 24 to 45 s each on 16 vCPUs (AMD EPYC, Intel Xeon).", "melt, quench and vibrations of the glass with PET-MAD, 6 runs (101 atoms): 1,977 to 2,449 s each on 4 vCPUs (AMD EPYC).", "r²SCAN relaxation of the glass in our DFT code, 6 runs (101 atoms): 224 to 475 s each on 16 vCPUs (AMD EPYC, Intel Xeon).", "levels of the glass in our DFT code, once with HSE06 and twice with dielectric-dependent PBE0, 6 runs (101 atoms): 258 to 420 s each on 16 vCPUs (AMD EPYC).", "melt and quench of the film with PET-MAD, 16 runs (129 atoms): 1,129 to 3,115 s each on 4 vCPUs (AMD EPYC, Intel Xeon).", "relaxation of the sheet on the film with PET-MAD and D3, 16 runs (165 atoms): 224 to 1,116 s each on 4 vCPUs (AMD EPYC, Intel Xeon).", "r²SCAN+rVV10 relaxation of the stack in our DFT code, 16 runs (165 atoms): 97 to 572 s each on 16 vCPUs (AMD EPYC, Intel Xeon)."]}